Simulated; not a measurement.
{"formula": "Mg(OH)2", "space_group": "P-3m1", "property": "relaxed structure and ground state", "method": {"name": "r²SCANh", "program": "dft", "in_general": "The crystal is relaxed with density functional theory in a plane-wave PAW code, using r²SCANh, a hybrid of r²SCAN with a tenth of exact exchange, with spin. DFT starts from a learned potential's guess (PET-MAD or PET-OMat) where that lies near the starting structure, and from the starting structure too where the guess goes far. A few collinear magnetic orders are tried wherever a moment survives, and the relaxation keeps the starting symmetry unless such an order lowers it. All this is at 0 K, for perfectly ordered crystals, without zero-point energy, spin–orbit coupling, a Hubbard U or long-range dispersion forces. Here r²SCAN relaxes each crystal first and searches its magnetic orders. r²SCANh then relaxes it again on a coarser k-mesh, and its energy is corrected to the usual mesh by the change that r²SCAN shows between the two. That leaves an error of about 2 meV per atom in an insulator, and up to 20 in a metal. Where both functionals give a crystal no moments and a gap of over 0.15 eV, and r²SCAN shows that the coarser mesh displaces its structure, that is corrected in the same way."}, "values": {"volume_Å3_per_atom": 7.96, "density_g_per_cm3": 2.43, "formation_energy_eV_per_atom": -1.885, "band_gap_eV": 6.16, "least_direct_gap_eV": 6.16, "magnetic_order": "none"}, "structure": {"cell": {"a": 3.135, "c": 4.676}, "sites": [["Mg", "1a", 0, 0, 0], ["O", "2d", "1/3", "2/3", 0.2215], ["H", "2d", "1/3", "2/3", 0.4261]], "relaxed_in": "r²SCANh", "starting_structure": "a measured one from the Crystallography Open Database", "before_relaxation": {"space_group": "P-3m1", "cell": {"a": 3.142, "c": 4.766}, "sites": [["Mg", "1a", 0, 0, 0], ["O", "2d", "1/3", "2/3", 0.2216], ["H", "2d", "1/3", "2/3", 0.4303]]}}, "measured": ["Measured at an unlisted temperature: a = 3.142 Å and c = 4.766 Å (Neues Jahrbuch für Mineralogie. Monatshefte, page 137, 1967; COD 1000054). The relaxed volume is 2.3% smaller. In the measured cell, the relaxed fractional coordinates put every atom within 0.02 Å of its measured place."], "notes_on_the_results": {"notes": ["Relaxed Mg(OH)₂: space group P-3m1, 5 atoms in the primitive cell, 7.96 Å³ per atom, 2.43 g/cm³", "Neighbours: Mg has 6 O at 2.09 Å [MgO₆ octahedron, angles 83 to 97°]. O has 1 H at 0.96 Å and 3 Mg at 2.09 Å. H has 1 O at 0.96 Å, and faces 3 O at 2.45 Å (O–H···O 132°). The shortest Mg–Mg distance is 3.14 Å.", "The strongest bonds, judged by their lengths, form layers, and the shortest contact between those is H–H at 1.94 Å. Between atoms other than H it is O–O at 3.17 Å.", "Formation energy: −1.885 eV per atom, from hcp Mg (space group P6_3/mmc), O₂ molecules and H₂ molecules.", "Magnetism: no moments.", "r²SCAN had relaxed the crystal to 8.01 Å³ per atom.", "Band gap (r²SCANh): 6.16 eV, direct, at Γ. On this structure r²SCAN's gap is 5.23 eV, and direct."]}, "run_times": {"this_calculation": ["r²SCAN single point, 3 runs (5 atoms): from 1 s (100 k-points) to 4 s (245 k-points, spin-polarised) on 4 vCPUs (Intel Xeon), summing to 7 s.", "r²SCAN relaxation, 2 runs (5 atoms): 3 s (1,176 k-points, 2 steps) and 18 s (245 k-points, 10 steps) on 4 vCPUs (Intel Xeon).", "r²SCANh relaxation (5 atoms, 100 k-points, 5 steps): 10 s on 16 vCPUs (Intel Xeon).", "r²SCAN single point with band energies, 2 runs (5 atoms, 288 k-points): 3 s (bands at 192 k-points) and 3 s (bands at 4 k-points) on 4 vCPUs (Intel Xeon).", "r²SCANh single point (5 atoms, 144 k-points): 3 s on 16 vCPUs (Intel Xeon).", "Together these used 5.7 vCPU-minutes."]}}